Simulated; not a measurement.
{"subject": "Segregation of Ni in place of Si to the metastable form of the coincidence interface of Si-terminated NiSi2(111) with O-terminated α-quartz SiO2(0001)", "series": ["Guests in place of Si at the metastable form of the coincidence interface of Si-terminated NiSi2(111) with O-terminated α-quartz SiO2(0001), in which the guest changes", "Ni in place of Si at the interfaces of NiSi2 (fluorite), in which the other material or the faces that meet changes"], "method": "Plane-wave PAW r²SCAN, at a cutoff of 540 eV, with no spin–orbit coupling, zero-point energy or entropy. The periodic cell has 179 sites and one guest for every 0.88 nm² of the interface, 10.1 Å from its images. Its size is fixed, and its second interface, whose atoms are held, is 16.7 Å away across the NiSi2. The learned potential PET-MAD proposed forms at the interface from 76 starts. r²SCAN relaxed 8 of those forms, mostly the likeliest to be lowest. The perfect crystal, in a cell of 96 sites, was searched likewise. A guest beside a vacancy wasn't tried, and a large one may lie lower there. Nor was it tried on the sites of the SiO2 or inside that, where it may lie lower. Relaxations ran to 0.015 eV/Å, looser than the program's default, on 4 k-points with a Gaussian smearing of 0.25 eV. Each energy is a single point on 24 k-points, at a smearing of 0.15 eV, with a search for lower electronic states, extrapolated to no smearing. In those the program solves a few k-points and interpolates to the rest, which isn't its default, and the search's trials take a coarser mesh. The other cells' meshes are about as dense. The other methods are such single points on r²SCAN's lowest structures, scaled to their own volume of NiSi2: PBEsol (510 eV, lengths × 1.0007) and RPBE (510 eV, lengths × 1.0174). Neighbours are an element's atoms up to 1.25 times as far as its nearest. A segregation energy is a form's energy less that of the guest's lowest form in the perfect crystal, so a negative one means that the interface binds it. Whether the guest would dissolve or precipitate isn't tested.", "known_errors": "In our tests on 6 cases at interfaces, twice the area moved the lowest segregation energy by 0.04 eV on average (8% of the mean size, and at most 0.11 eV), and the change in the work of separation by 0.07 eV on average (8% of the mean size, and at most 0.18 eV). Harder searches on other potentials found a form over 0.05 eV lower, in the bulk or at the interface, in none of 20 random cases, and on the faces in 4 of 20. None of those tests had a compound wire or SiO2. ", "lab_check": "Too few measurements could be compared to pass or fail our segregation energies at interfaces. Against the only one, a loosely measured enthalpy at Al's interface with Al₂O₃, r²SCAN bound the guest too weakly, by 57% of the measured size.", "clean_interface": {"method": "r²SCAN", "surface_cells_of_wire_and_partner": [7, 4], "angle_between_their_shortest_lattice_vectors_deg": 19.1, "wire_strain_percent": 0, "partner_principal_strains_percent": [2.4, 2.4], "wire_thickness_A": 16.7, "partner_thickness_A": 10.9, "wire_atoms_in_a_full_layer": 21, "wire_atoms_added_at_the_interface": 6, "wires_outer_layers": [{"atoms": 27, "spacing_from_the_partners_first_layer_A": 3.19}], "pairs_across_the_interface": {"Ni-O": {"shortest_A": 3.21}, "Ni-Si": {"shortest_A": 3.96}, "Si-O": {"shortest_A": 1.61, "within_2.12_A": {"pairs_per_nm2": 9.1, "mean_A": 1.64}}, "Si-Si": {"shortest_A": 3.0}}, "a_layer_of_the_wire": "It has 3 planes, over which its values are means. The outermost plane is 1.78 Å from the partner's first layer.", "work_of_separation_J_m2": 5.47, "parted_face": "The faces keep the interface's own arrangement or number of atoms, so they aren't both perfect.", "work_of_adhesion_against_a_perfect_face_J_m2": 4.78, "work_of_parting_one_layer_within_the_wire_J_m2": 2.41, "bonds_that_the_partners_bare_face_formed_A": {"O-O": [1.45, 1.45]}, "partner": "Every layer of it has distorted, by 0.23 to 0.83 Å.", "found_by": "learned potentials' searches over translations and the number of the wire's formula units, with the lowest forms relaxed in r²SCAN. The orientation and termination were chosen, and the interface was kept sharp.", "antisites": "The clean interface already has Ni on a site of the crystal's Si (2.4 Å from the plane). Sites here are named by their atoms in the clean cell. So a guest or vacancy in such an atom's place is really on the other sublattice, and its binding includes that antisite's removal, while the other element in its place restores the crystal's order."}, "doubts": ["Some of these results are doubtful; see the notes after them."], "in_the_perfect_crystal": [{"form": "in place of Si", "r²SCAN": {"site_without_the_guest": {"neighbours": "4 Ni at a mean 2.33 Å and 6 Si at a mean 2.69 Å", "Voronoi_volume_A3": 14.0}, "guest_to_neighbours_A": {"Ni": [2.49, 2.49, 2.5, 2.5], "Si": [2.53, 2.54, 2.54, 2.54, 2.54, 2.54]}, "guest_Voronoi_volume_A3": 13.4, "largest_move_of_the_host_A": 0.16, "guest_Bader_charge_e": -0.08}}], "at_the_interface": [{"form": "in place of Si, 3.6 Å from the plane", "such_places_per_nm2": 1.14, "r²SCAN": {"site_without_the_guest": {"neighbours": "4 Ni at a mean 2.31 Å and 6 Si at a mean 2.66 Å", "Voronoi_volume_A3": 13.5}, "guest_to_neighbours_A": {"Si": [2.36, 2.41, 2.43, 2.53, 2.54, 2.6], "Ni": [2.43, 2.46, 2.5, 2.52]}, "guest_Voronoi_volume_A3": 12.6, "largest_move_of_the_host_A": 0.23, "guest_Bader_charge_e": -0.15, "segregation_energy_eV": 1.07}}, {"form": "in place of Si, 3.6 Å from the plane", "such_places_per_nm2": 1.14, "r²SCAN": {"site_without_the_guest": {"neighbours": "4 Ni at a mean 2.31 Å and 6 Si at a mean 2.68 Å", "Voronoi_volume_A3": 13.7}, "guest_to_neighbours_A": {"Si": [2.37, 2.4, 2.4, 2.61, 2.63, 2.69], "Ni": [2.43, 2.45, 2.5, 2.52]}, "guest_Voronoi_volume_A3": 12.9, "largest_move_of_the_host_A": 0.42, "guest_Bader_charge_e": -0.14, "segregation_energy_eV": 1.1}}, {"form": "in place of Si, 3.6 Å from the plane", "such_places_per_nm2": 1.14, "r²SCAN": {"site_without_the_guest": {"neighbours": "4 Ni at a mean 2.29 Å and 6 Si at a mean 2.69 Å", "Voronoi_volume_A3": 13.7}, "guest_to_neighbours_A": {"Si": [2.34, 2.45, 2.46, 2.54, 2.61, 2.71], "Ni": [2.4, 2.45, 2.48, 2.5]}, "guest_Voronoi_volume_A3": 12.9, "largest_move_of_the_host_A": 0.46, "guest_Bader_charge_e": -0.12, "segregation_energy_eV": 1.3}}, {"form": "in place of Si, 2.1 Å from the plane", "such_places_per_nm2": 1.14, "r²SCAN": {"site_without_the_guest": {"neighbours": "3 Ni at a mean 2.35 Å and 4 Si at a mean 2.57 Å", "Voronoi_volume_A3": 17.1}, "guest_to_neighbours_A": {"Si": [2.25, 2.27, 2.33, 2.57], "Ni": [2.4, 2.43, 2.47]}, "guest_Voronoi_volume_A3": 14.8, "largest_move_of_the_host_A": 0.95, "guest_Bader_charge_e": -0.29, "segregation_energy_eV": 1.48}}, {"form": "in place of Si, 2.0 Å from the plane", "such_places_per_nm2": 1.14, "r²SCAN": {"site_without_the_guest": {"neighbours": "4 Ni at a mean 2.35 Å and 4 Si at a mean 2.66 Å", "Voronoi_volume_A3": 15.6}, "guest_to_neighbours_A": {"Si": [2.32, 2.44, 2.63, 2.68], "Ni": [2.37, 2.38, 2.39, 2.61]}, "guest_Voronoi_volume_A3": 14.6, "largest_move_of_the_host_A": 0.51, "guest_Bader_charge_e": -0.1, "segregation_energy_eV": 1.55}}, {"form": "in place of Si, 3.5 Å from the plane", "such_places_per_nm2": 1.14, "r²SCAN": {"site_without_the_guest": {"neighbours": "5 Ni at a mean 2.36 Å and 5 Si at a mean 2.71 Å", "Voronoi_volume_A3": 13.6}, "guest_to_neighbours_A": {"Si": [2.41, 2.47, 2.49, 2.52, 2.59], "Ni": [2.41, 2.46, 2.5, 2.51, 2.54]}, "guest_Voronoi_volume_A3": 12.8, "largest_move_of_the_host_A": 0.23, "guest_Bader_charge_e": -0.09, "segregation_energy_eV": 1.56}}, {"form": "in place of Si, 2.1 Å from the plane (the roomiest site)", "such_places_per_nm2": 1.14, "r²SCAN": {"site_without_the_guest": {"neighbours": "3 Ni at a mean 2.31 Å and 3 Si at a mean 2.60 Å", "Voronoi_volume_A3": 22.1}, "guest_off_that_site_A": 0.45, "guest_to_neighbours_A": {"Si": [2.26, 2.27, 2.3], "Ni": [2.37, 2.38, 2.39]}, "guest_Voronoi_volume_A3": 20.1, "largest_move_of_the_host_A": 0.19, "guest_Bader_charge_e": -0.22, "segregation_energy_eV": 2.0}}, {"form": "in place of Si, 0.5 Å from the plane (the tightest site)", "such_places_per_nm2": 1.14, "r²SCAN": {"site_without_the_guest": {"neighbours": "2 O at a mean 1.62 Å and 1 Ni at a mean 2.13 Å", "Voronoi_volume_A3": 13.0}, "guest_off_that_site_A": 1.42, "guest_to_neighbours_A": {"O": [1.8], "Si": [2.3, 2.42, 2.52], "Ni": [2.39, 2.43]}, "guest_Voronoi_volume_A3": 14.4, "largest_move_of_the_host_A": 1.23, "guest_Bader_charge_e": 0.24, "segregation_energy_eV": 3.01}}], "lowest_form": {"segregation_energy_eV": {"r²SCAN": 1.07, "PBEsol": 0.86, "RPBE": 0.67}, "agreement": "The methods agree on the sign. In r²SCAN, PBEsol and RPBE the guest prefers the bulk. They span 0.40 eV, or 37% of the largest."}, "cohesion": {"method": "The cell is parted between its two materials by 13 Å of vacuum, with a dipole correction, and relaxed. The change in the work of separation is the guest's energy on the faces less that in its lowest form at the interface (Rice and Wang's measure), so a positive one strengthens it and a negative one embrittles it. This is ideal brittle parting, with no plasticity, and it matters only as far as the guest gathers there. r²SCAN relaxed 5 of the potential's forms on the faces. The two materials stay joined at the cell's second interface.", "lab_check": "This sort missed its lab check, of the sign of a guest's effect on adhesion. With the guest in the lowest form that counted on either face, r²SCAN (in some cases r²SCAN+rVV10) had the right sign in 12 of 13 cases where it lowers a measured adhesion, and in 6 of 11 where it raises one (3 of 11 before we found values on oxides' faces unsound, and stopped counting them). With the guest kept on the wire's face those were 9 of 13 and 9 of 11. Most of the measurements are loose, and a bare face can be far more reactive than a real one.", "doubts": ["The bare oxygen-rich face is far more reactive than a real one, and the lowest way of pairing its oxygens wasn't searched for.", "Some of these results are doubtful; see the notes after them."], "with_the_guest_on_the_face_of_the_wire": {"form": "in place of Si, 1.0 Å beneath the outermost plane of the face of NiSi2, though open to the vacuum", "r²SCAN": {"site_without_the_guest": {"neighbours": "5 Si at a mean 2.51 Å and 3 Ni at a mean 2.51 Å"}, "guest_off_that_site_A": 0.57, "guest_to_neighbours_A": {"Si": [2.21, 2.25, 2.27, 2.38, 2.39], "Ni": [2.49, 2.63, 2.71, 2.86]}, "largest_move_of_the_host_A": 0.89, "guest_Bader_charge_e": -0.43, "change_in_work_function_eV": 0.07, "segregation_energy_eV": -0.4}, "change_in_work_of_separation_eV_per_guest": {"r²SCAN": -1.47, "PBEsol": -1.25, "RPBE": -1.15}, "at_this_coverage": {"r²SCAN": {"J_m2": -0.27, "percent_of_the_clean_work": -4.9}}, "agreement": "The methods agree on the sign. In r²SCAN, PBEsol and RPBE it lowers the work of this parting, which may not be the easiest. They span 0.32 eV, or 22% of the largest."}, "with_the_guest_on_the_face_of_the_other_material": "No value is given. That parting may be the easier one.", "notes_on_the_results": {"doubts": ["Relaxed again without the guest, the host of the form on the NiSi2 ends in another form, 0.56 eV below the clean parted cell in r²SCAN. The guest's energies there count from that host. If it takes that form only once the guest has gone, they're too high by as much.", "In r²SCAN, PBEsol and RPBE, on the faces, the cell without the guest is magnetic, and the guest can change its moments.", "The clean NiSi2 parts more easily within itself, so this isn't where the joint would break, and its own atoms may also gain by staying on the other face.", "So its faces are metastable, and the value of a guest that disturbs them is unsure by up to about 1.2 eV."]}}, "structure": {"about": "The lowest form at the interface, relaxed in r²SCAN, in Å, from the guest outwards. The interface is normal to z.", "cell": [[9.52, 3.298, 0.0], [-7.616, 6.596, 0.0], [-0.165, -0.34, 27.524]], "atoms": "Ni 0.00 0.00 0.00; Si -1.63 0.93 1.44; Si 1.74 0.96 1.37; Si 0.01 2.00 -1.37; Ni 1.93 -1.20 0.85; Ni 0.01 -0.09 -2.46; Ni -2.03 -1.28 0.72; Ni 0.08 2.36 0.88; Si -0.02 -2.15 1.34; Si 1.80 -1.14 -1.39; Si -1.80 -1.15 -1.48; Si -1.90 1.02 -3.02; Si 1.91 1.01 -3.06; Si -1.92 3.25 0.32; Si 0.03 -2.31 -3.04; Si 3.81 -0.17 0.00; Si 1.97 3.28 0.13; Si -3.86 -0.18 0.08; Si -1.85 -3.43 0.01; Si -1.23 0.29 3.72; Si -1.73 -1.89 3.00; Si 2.09 -3.40 0.23; Ni -3.71 1.91 0.80; Ni -1.87 3.18 -2.20; Ni 1.94 3.18 -2.26; Ni 3.68 0.00 2.33; Ni 3.78 2.05 0.83; Ni 3.78 -0.10 -2.32; Ni -3.80 -0.13 -2.30; Ni 0.10 -4.41 0.72; O 0.23 0.13 4.47; Ni 1.94 -3.38 -2.24; Ni -1.88 -3.40 -2.32; Si -3.77 2.07 -1.45; Si 3.82 2.06 -1.45; Si 0.02 -0.09 -4.67; Ni 3.86 -2.33 1.34; Si -3.79 -2.29 1.67; Si 0.04 -4.49 -1.52; Si 0.04 4.50 1.63; O 1.88 -1.98 4.28; Si 3.31 -2.00 3.44; Si 0.02 4.25 -2.99; O -2.12 1.26 4.65; Si 3.83 -2.30 -2.97; Si -3.79 -2.31 -3.04; Si 3.56 1.42 3.91; Si 1.09 -0.99 5.29; O 2.55 2.62 4.33; Ni -1.91 1.01 -5.36; Ni 1.93 1.02 -5.42; Si -1.78 -4.18 3.68; Ni 0.04 -2.32 -5.37; Si -1.88 3.19 -4.54; Si 1.92 3.19 -4.58; Ni 5.77 -1.07 0.73; Si -3.79 -0.12 -4.60; Si -5.68 1.00 1.55; Si 3.81 -0.09 -4.61; Si 1.93 -3.40 -4.56; Si -1.88 -3.40 -4.61; Si 5.72 -1.19 -1.51; Si 0.00 2.10 -6.15; O 0.11 -1.89 6.23; Si -1.87 -1.20 -6.12; Si -5.69 1.01 -3.01; Si 1.94 -1.20 -6.12; O 2.21 -0.19 6.18; O -0.48 -4.81 4.46; Si -2.95 2.42 5.40; O 0.48 3.13 5.90; Si 1.84 3.75 5.28; O 4.24 -2.98 4.40; Ni 0.02 4.29 -5.35; Ni 3.84 -2.29 -5.32; Ni -3.79 -2.32 -5.40; O -4.69 -1.79 4.92; O -2.55 -1.99 6.28; Si -1.22 -1.77 7.17; Si -3.80 2.12 -6.13; O -2.04 3.02 6.60; Si 3.84 2.10 -6.17; O -4.24 1.68 6.04; Si 0.01 -4.51 -6.13; Si -0.54 3.25 7.14; O -1.20 -0.29 7.79; Ni -5.70 1.00 -5.37; Si -1.89 1.02 -7.70; Si 0.04 -2.30 -7.70; Si 1.92 1.02 -7.75; Si 3.36 -0.34 7.33; O 6.48 -0.78 4.75; Si 5.80 0.40 5.65; O 4.84 -0.37 6.69; O -0.12 2.10 8.20; Si 5.73 -1.22 -6.16; Ni -1.84 -1.19 -8.41; Ni 1.94 -1.19 -8.40; Ni -0.01 2.12 -8.45; Si 0.02 4.30 -7.70; O 3.14 -1.73 8.09; Si 3.83 -2.29 -7.68; Si -3.77 -2.33 -7.74; O -1.28 -2.86 8.35; Si -0.68 0.76 8.91; O 3.28 0.94 8.30; Si -5.28 1.21 7.16; Si 0.05 -0.08 -9.28; O -4.80 -0.12 7.97; O -6.69 0.87 6.47; Ni -3.80 2.13 -8.42; Ni 3.85 2.08 -8.50; Ni 0.02 -4.49 -8.44; Si -5.70 1.00 -7.72; O 0.55 0.12 9.77; Si 2.64 -2.93 9.05; Si -3.75 -0.06 -9.17; Si 1.91 3.21 -9.23; Si -1.89 -3.39 -9.20; Si 3.83 -0.15 -9.28; Si 1.92 -3.38 -9.27; O -1.96 1.15 9.80; Si -1.92 3.16 -9.41; Si -1.95 -4.17 9.04; O -5.51 2.42 8.19; O 1.37 -2.40 9.89; Ni 5.73 -1.25 -8.48; O 2.73 3.07 9.67; Si -5.58 -1.07 9.03; O 7.16 -1.91 7.88; Si 0.76 -1.17 10.74; Si -1.83 -1.15 -10.84; Si 1.94 -1.18 -10.82; Si -0.02 2.16 -10.86; O -3.72 3.20 9.95; O -0.82 -4.78 9.99; O -4.55 -1.56 10.18; Si -2.81 2.12 10.75; O -0.71 -1.46 11.31; Ni 0.11 -0.02 -11.54; Si -3.83 2.08 -10.84; Si 3.78 2.09 -10.88; O 6.26 -0.51 9.94; Si 0.01 -4.44 -10.90; Ni -3.83 -0.13 -11.34; O 0.95 3.05 11.55; Ni -1.92 -3.41 -11.41; Ni 1.89 3.27 -11.46; O 1.79 -0.95 11.96; Ni 3.84 -0.11 -11.51; Ni 1.90 -3.34 -11.52; O -1.76 2.98 11.64; O -3.82 1.12 11.55; Ni -1.99 3.06 -11.75; Si 5.53 0.47 11.02; Si 5.70 -1.32 -10.92; Si -0.03 -2.25 -12.33; O 4.28 -0.22 11.80; Si 1.98 1.16 -12.37; O -2.95 -2.40 12.17; Si -0.37 2.93 12.47; Si -1.59 -1.68 12.65; Si -3.74 -2.26 -12.12; Si -0.03 4.34 -12.34; Si -7.56 0.70 10.73; Si 3.05 -0.46 12.81; Si -1.11 1.15 -13.12; O -0.31 1.52 13.25; O -6.46 1.50 11.61; Si -5.69 0.99 -12.26; Si -5.10 1.47 12.48; O -2.02 -0.33 13.45; Si 3.61 -2.75 -12.98; O -0.65 -2.62 13.60; O 2.50 0.83 13.64; O 2.93 -3.68 13.08; O 3.69 -1.13 -13.49; O -0.32 4.15 13.55; O -5.38 0.44 13.69"}, "notes_on_the_results": {"doubts": ["The clean interface is only metastable. "]}, "run_times": ["relaxations with the learned potential PET-MAD, which propose the guest's sites, 3 runs (96 to 179 atoms): 39 to 1,231 s each on 16 vCPUs (AMD EPYC, Intel Xeon).", "r²SCAN relaxation, 8 runs (96 to 179 atoms): 122 to 1,489 s each on 8 vCPUs (AMD EPYC, Intel Xeon).", "r²SCAN single point, with a search for lower electronic states, in the DFT code (96 atoms): 524 s on 8 vCPUs (AMD EPYC).", "r²SCAN single point, with a search for lower electronic states, in the DFT code, 2 runs (96 to 179 atoms): 370 to 811 s each on 16 vCPUs (AMD EPYC).", "PBEsol stresses of the perfect crystal, for its lattice, in the DFT code (3 atoms): 6 s on 16 vCPUs (AMD EPYC).", "PBEsol single point, with a search for lower electronic states, in the DFT code, 2 runs (96 atoms): 288 to 322 s each on 8 vCPUs (AMD EPYC, Intel Xeon).", "RPBE stresses of the perfect crystal, for its lattice, in the DFT code (3 atoms): 6 s on 16 vCPUs (AMD EPYC).", "RPBE single point, with a search for lower electronic states, in the DFT code, 2 runs (96 atoms): 309 to 368 s each on 8 vCPUs (AMD EPYC, Intel Xeon).", "r²SCAN relaxation, 12 runs (179 atoms): 459 to 2,630 s each on 16 vCPUs (AMD EPYC, Intel Xeon, Intel Xeon 6975P-C, Intel Xeon Platinum 8488C).", "r²SCAN relaxation, 7 runs (179 atoms): 21 to 58 s each on one H100.", "r²SCAN single point, with a search for lower electronic states, in the DFT code, 6 runs (179 atoms): 32 to 135 s each on one H100.", "r²SCAN single point, with a search for lower electronic states, in the DFT code, 4 runs (179 atoms): 33 to 54 s each on one H200.", "PBEsol single point, with a search for lower electronic states, in the DFT code, 2 runs (179 atoms): 24 to 77 s each on one H100.", "PBEsol single point, with a search for lower electronic states, in the DFT code (179 atoms): 597 s on 16 vCPUs (Intel Xeon).", "RPBE single point, with a search for lower electronic states, in the DFT code, 2 runs (179 atoms): 26 to 73 s each on one H100.", "RPBE single point, with a search for lower electronic states, in the DFT code (179 atoms): 441 s on 16 vCPUs (AMD EPYC).", "r²SCAN single point, with a search for lower electronic states, in the DFT code, 2 runs (179 atoms): 2,937 to 3,362 s each on 32 vCPUs (AMD EPYC 9755, Intel Xeon).", "PBEsol single point, with a search for lower electronic states, in the DFT code, 2 runs (179 atoms): 1,421 to 2,106 s each on 32 vCPUs (AMD EPYC 9755, Intel Xeon).", "RPBE single point, with a search for lower electronic states, in the DFT code, 2 runs (179 atoms): 1,734 to 1,775 s each on 32 vCPUs (Intel Xeon).", "PBEsol single point, with a search for lower electronic states, in the DFT code (179 atoms): 77 s on one H200.", "RPBE single point, with a search for lower electronic states, in the DFT code (179 atoms): 77 s on one H200."]}